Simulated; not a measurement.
{"material": "amorphous SiO₂/largely crystalline HfO₂ with an oxide layer of 75% Eu and 25% U", "family": "dipole layers between amorphous silica and largely crystalline hafnia", "design": {"dopant": "Eu", "codopant": "U", "share": 25}, "added_cations_1e14_per_cm2": {"Eu": 5.44, "U": 1.81}, "method": "Learned potentials made this structure. NEP89 quenched the two films, and PET-MAD relaxed them, and then, with every mass set to 25 u, melted the middle of the stack at 5000 K, held it at 3200 K for 4.5 ps, cooled it to 1400 K in 9 ps and then to 100 K, and relaxed it. r²SCAN in VASP at 420 eV (PAW, Γ point, dipole correction) then relaxed it for up to 12 steps, towards 0.12 eV/Å. Atoms tagged 0 stayed where the potentials put them, and those tagged 2 moved as one body. A threshold shift is the vacuum step of a blank, which is the same stack with a layer of HfO₂, less this stack's. The learned potential is poor for open 4f shells, so it melted Y in place of Eu, and only the DFT relaxation tells the two apart. There Eu is trivalent, with its 4f electrons held in the core, so their levels are left out of the gap. Our DFT code has no PAW file of Eu, Gd or Yb with 4f in the core, so VASP calculated these cells. The undoped ones are our DFT code's.", "check_against_measurements": "This method missed its check: for six elements, differences between mean shifts were 0.32 V off, where 0.25 was allowed and predicting no change gives 0.44. That supports a large change's direction, and not its size. The other quantities are unchecked. No measured shift was compared for Eu. No measured shift was compared for U.", "limits": "There is no silicon channel, gate metal or fixed charge, and the layer was put at the interface by hand. The potentials have no explicit long-range electrostatics. PET-MAD's energies favour large dipoles more than r²SCAN's do, so it probably exaggerates differences between layers. The slab's free faces can set its gap. The melt's height is fixed by an assumed volume for each oxide, which the added thickness mostly repeats.", "note": "This is one small glass. Its step scatters from glass to glass by 0.6 to 1.2 V, depending on the layer, so only the mean of many is a prediction. A state's shares are of its weight inside VASP's PAW spheres, and another division would give other shares.", "zero_of_the_shifts": "The blank only adds HfO₂ to HfO₂, which should shift nothing, yet its vacuum step lies 0.26 ± 0.05 V from that of the stack with no layer, for an unknown cause. So the zero of these shifts is unsure by about that much, and those from the blank were mostly more negative than the measured ones.", "threshold_shift_of_all_cells_V": {"mean": -0.337, "standard_error": 0.071, "cells": 123, "mean_from_the_stack_with_no_layer": -0.099}, "r2SCAN": {"vacuum_step_hafnia_less_silica_eV": -1.872, "slab_gap_eV": 1.346, "highest_filled_state_shares": {"O": 0.94, "Si": 0.0, "Hf": 0.0, "Eu": 0.05, "U": 0.0}, "lowest_empty_state_shares": {"O": 0.06, "Si": 0.0, "Hf": 0.01, "Eu": 0.01, "U": 0.92}, "threshold_shift_V": 0.856, "largest_force_left_eV_per_angstrom": 0.507, "dopants": {"Eu": {"effective_coordination_number": 5.32, "oxygen_bond_angstrom": 2.31, "share_of_its_oxygens_on_Si": 0.46, "share_of_its_oxygens_on_Hf": 0.5}, "U": {"effective_coordination_number": 4.32, "oxygen_bond_angstrom": 2.038, "share_of_its_oxygens_on_Si": 0.36, "share_of_its_oxygens_on_Hf": 0.36}}, "Si_O_Si_bridges": 41, "oxygens_on_one_Si": 14, "O_O_bonds": 0}, "structure_from_the_learned_potentials": {"cell_angstrom": [10.5, 10.5, 30.0], "elements": "O Si O O O Si Si Si Si O O Si O O O O Si O O O O O O Si O Si O O O O O Si O O O O Si O O Si O O Si O Si Si O O O Si Si Si Si O Si Si O Si O O O Si Si O O O O O O O O O O Hf O O O Hf Hf Hf O O O Hf O O O O Hf Hf Hf Hf O Hf Hf O O O O O Hf Hf O O O Hf Hf Hf O O O O O O O Hf O O O O O O O Hf O O Hf Hf Hf O O Hf O O O O Hf O O O O O O Hf O O Eu O O Eu Eu O U O O O O O O Eu O O Eu Eu U O O", "tags": "10011101111111000001100011010111011110101011100001010001110100000111000122221112212121111111212211222121222122221112111221121212211122112211221211111111111111111111111", "positions_angstrom": [[5.877, 5.445, 14.679], [4.524, 10.298, 6.031], [1.972, 4.996, 6.577], [3.794, 0.234, 10.166], [4.512, 3.688, 10.55], [7.028, 2.622, 11.96], [3.104, 3.962, 7.147], [0.455, 3.55, 15.089], [7.139, 4.427, 14.571], [1.743, 10.336, 13.84], [3.53, 9.172, 18.728], [3.322, 10.06, 14.13], [3.199, 2.071, 11.964], [7.453, 3.884, 11.008], [4.598, 0.019, 7.669], [3.506, 0.895, 5.368], [0.924, 6.164, 7.042], [7.426, 4.479, 6.424], [9.435, 8.549, 8.741], [1.856, 4.185, 11.254], [8.503, 5.188, 14.212], [1.912, 10.171, 6.973], [0.801, 6.593, 8.612], [9.848, 1.529, 6.375], [9.694, 10.131, 14.832], [0.241, 9.658, 13.719], [3.828, 8.836, 5.807], [0.611, 3.655, 13.443], [4.62, 3.964, 6.48], [6.792, 3.174, 13.49], [5.124, 6.212, 9.878], [10.119, 7.313, 9.612], [3.237, 8.404, 8.326], [3.496, 5.669, 16.587], [3.602, 8.445, 14.098], [0.517, 8.02, 13.843], [4.308, 0.946, 11.554], [7.57, 10.186, 7.624], [9.88, 4.53, 11.264], [2.565, 8.672, 6.851], [10.133, 10.144, 12.269], [9.697, 3.078, 6.782], [0.467, 3.507, 11.838], [6.008, 7.603, 12.016], [4.989, 7.574, 10.778], [2.15, 1.126, 6.251], [9.974, 0.565, 7.688], [9.91, 5.659, 6.658], [6.497, 2.114, 7.011], [4.757, 4.754, 9.391], [7.138, 0.727, 6.441], [9.517, 0.839, 11.398], [8.919, 4.444, 7.13], [8.658, 4.427, 8.749], [4.135, 9.626, 8.954], [8.619, 4.844, 10.292], [5.31, 8.792, 9.717], [3.368, 3.65, 11.663], [6.092, 4.233, 8.626], [3.466, 7.628, 11.29], [2.488, 2.455, 7.147], [8.942, 10.105, 8.507], [6.124, 3.7, 7.083], [1.508, 7.546, 6.368], [8.492, 1.073, 5.596], [8.762, 6.451, 10.088], [8.892, 0.323, 9.995], [0.418, 7.625, 10.94], [3.309, 4.565, 8.612], [6.03, 0.002, 5.495], [0.724, 1.404, 5.518], [5.814, 1.638, 11.486], [3.521, 2.769, 22.814], [5.271, 3.886, 23.095], [0.024, 5.296, 22.614], [5.264, 5.257, 24.564], [0.202, 5.002, 15.851], [6.122, 2.899, 17.379], [6.788, 4.889, 20.118], [7.024, 1.303, 24.205], [7.021, 0.046, 22.623], [6.338, 9.537, 15.321], [1.77, 0.007, 24.577], [3.692, 10.266, 20.426], [7.018, 8.02, 22.806], [2.595, 1.3, 19.764], [7.307, 3.548, 15.927], [1.716, 3.562, 21.004], [2.737, 7.319, 15.581], [4.761, 6.598, 18.153], [9.928, 6.179, 20.724], [1.717, 8.274, 18.663], [3.509, 5.297, 22.614], [6.871, 8.291, 20.064], [8.774, 3.885, 23.098], [8.767, 5.259, 24.565], [8.137, 7.8, 14.413], [2.843, 6.544, 18.894], [8.776, 0.007, 24.575], [5.271, 0.008, 24.578], [5.268, 9.138, 23.105], [3.588, 2.936, 20.404], [3.518, 0.045, 22.621], [8.678, 9.13, 20.992], [0.023, 2.77, 22.816], [3.514, 6.548, 24.199], [1.771, 3.887, 23.102], [0.003, 3.051, 20.02], [0.022, 0.047, 22.617], [0.017, 8.021, 22.809], [5.275, 2.45, 24.625], [1.763, 7.7, 24.629], [1.853, 9.428, 20.98], [5.605, 6.591, 20.058], [7.013, 2.81, 19.332], [3.522, 1.3, 24.205], [1.933, 3.2, 15.74], [5.312, 9.131, 21.036], [6.006, 4.91, 18.17], [1.774, 2.449, 24.632], [5.269, 7.697, 24.627], [7.004, 10.27, 19.281], [8.831, 4.137, 20.938], [7.016, 6.55, 24.194], [5.244, 4.004, 21.02], [7.014, 5.296, 22.61], [7.094, 1.196, 20.528], [8.769, 9.138, 23.101], [0.023, 1.298, 24.205], [8.099, 6.569, 20.182], [6.977, 1.087, 16.768], [10.411, 10.015, 20.394], [7.025, 2.771, 22.811], [8.764, 7.7, 24.626], [4.539, 2.765, 16.261], [0.13, 5.062, 19.332], [1.767, 9.138, 23.102], [3.516, 8.02, 22.815], [6.259, 8.142, 18.157], [1.196, 7.597, 16.822], [1.768, 5.258, 24.576], [8.772, 2.45, 24.632], [9.379, 1.337, 20.369], [0.017, 6.552, 24.199], [3.868, 4.591, 12.81], [0.143, 2.023, 11.272], [2.688, 1.727, 17.356], [8.285, 1.56, 12.269], [0.235, 7.786, 19.944], [3.793, 4.295, 14.896], [1.693, 4.85, 17.764], [4.518, 7.914, 16.477], [5.526, 9.963, 16.998], [2.304, 5.978, 14.282], [0.656, 10.026, 18.591], [3.423, 3.551, 18.566], [5.048, 1.379, 20.758], [4.747, 0.874, 18.092], [4.307, 0.043, 12.913], [1.869, 6.728, 12.199], [9.852, 2.457, 15.37], [8.777, 6.717, 16.932], [8.256, 1.222, 14.976], [5.927, 7.632, 14.077], [9.53, 6.821, 15.276], [0.792, 2.79, 18.276], [3.64, 0.103, 15.648]]}, "structure_after_r2SCAN": {"cell_angstrom": [10.5, 10.5, 30.0], "elements": "O Si O O O Si Si Si Si O O Si O O O O Si O O O O O O Si O Si O O O O O Si O O O O Si O O Si O O Si O Si Si O O O Si Si Si Si O Si Si O Si O O O Si Si O O O O O O O O O O Hf O O O Hf Hf Hf O O O Hf O O O O Hf Hf Hf Hf O Hf Hf O O O O O Hf Hf O O O Hf Hf Hf O O O O O O O Hf O O O O O O O Hf O O Hf Hf Hf O O Hf O O O O Hf O O O O O O Hf O O Eu O O Eu Eu O U O O O O O O Eu O O Eu Eu U O O", "tags": "10011101111111000001100011010111011110101011100001010001110100000111000122221112212121111111212211222121222122221112111221121212211122112211221211111111111111111111111", "positions_angstrom": [[5.333, 5.235, 14.579], [4.524, 10.298, 6.031], [1.972, 4.996, 6.577], [3.689, 0.224, 10.152], [4.536, 3.721, 10.565], [6.849, 2.618, 11.847], [3.104, 3.962, 7.147], [0.103, 3.423, 14.798], [6.679, 4.315, 14.5], [1.496, 10.294, 13.597], [2.959, 9.244, 18.419], [3.038, 9.902, 13.95], [3.285, 2.165, 12.104], [7.356, 3.894, 10.961], [4.598, 0.019, 7.669], [3.506, 0.895, 5.368], [0.924, 6.164, 7.042], [7.426, 4.479, 6.424], [9.435, 8.549, 8.741], [1.703, 3.693, 10.774], [7.885, 5.346, 14.157], [1.912, 10.171, 6.973], [0.801, 6.593, 8.612], [9.848, 1.529, 6.375], [9.635, 10.223, 14.981], [-0.017, 9.65, 13.753], [3.828, 8.836, 5.807], [0.717, 3.526, 13.256], [4.62, 3.964, 6.48], [6.44, 3.148, 13.337], [5.119, 6.249, 9.834], [10.118, 7.324, 9.602], [3.237, 8.404, 8.326], [3.069, 5.518, 16.422], [3.178, 8.261, 13.873], [0.247, 8.025, 13.915], [4.211, 0.918, 11.54], [7.57, 10.186, 7.624], [9.796, 4.371, 11.258], [2.565, 8.672, 6.851], [9.674, 10.023, 12.381], [9.697, 3.078, 6.782], [0.404, 3.296, 11.662], [6.004, 7.57, 11.982], [5.033, 7.637, 10.702], [2.15, 1.126, 6.251], [9.974, 0.565, 7.688], [9.91, 5.659, 6.658], [6.497, 2.114, 7.011], [4.766, 4.781, 9.375], [7.138, 0.727, 6.441], [9.269, 0.738, 11.42], [8.919, 4.444, 7.13], [8.658, 4.427, 8.749], [4.135, 9.626, 8.954], [8.579, 4.819, 10.288], [5.396, 8.856, 9.655], [3.19, 3.656, 11.432], [6.092, 4.233, 8.626], [3.51, 7.851, 11.129], [2.488, 2.455, 7.147], [8.942, 10.105, 8.507], [6.124, 3.7, 7.083], [1.508, 7.546, 6.368], [8.492, 1.073, 5.596], [8.799, 6.425, 10.138], [8.742, 0.272, 9.983], [0.406, 7.73, 10.91], [3.309, 4.565, 8.612], [6.03, 0.002, 5.495], [0.724, 1.404, 5.518], [5.719, 1.541, 11.364], [2.954, 2.645, 22.566], [4.704, 3.762, 22.848], [-0.543, 5.172, 22.366], [4.697, 5.133, 24.316], [-0.233, 4.851, 15.582], [5.552, 2.777, 17.194], [6.263, 4.75, 19.936], [6.457, 1.179, 23.957], [6.454, -0.078, 22.375], [5.946, 9.516, 15.187], [1.203, -0.117, 24.329], [3.157, 10.16, 20.228], [6.451, 7.896, 22.558], [2.007, 1.176, 19.656], [6.881, 3.404, 15.827], [1.173, 3.458, 20.776], [2.35, 7.23, 15.483], [4.314, 6.44, 17.936], [9.389, 6.1, 20.493], [1.22, 8.168, 18.507], [2.942, 5.173, 22.366], [6.334, 8.145, 19.89], [8.207, 3.761, 22.85], [8.2, 5.135, 24.317], [7.984, 7.998, 14.505], [2.413, 6.523, 18.702], [8.209, -0.117, 24.327], [4.704, -0.116, 24.33], [4.701, 9.014, 22.857], [3.044, 2.814, 20.204], [2.951, -0.079, 22.373], [8.129, 9.018, 20.76], [-0.544, 2.646, 22.568], [2.947, 6.424, 23.951], [1.204, 3.763, 22.854], [-0.568, 2.949, 19.851], [-0.544, -0.077, 22.369], [-0.55, 7.897, 22.561], [4.708, 2.326, 24.377], [1.196, 7.576, 24.381], [1.317, 9.25, 20.723], [5.098, 6.451, 19.863], [6.468, 2.682, 19.174], [2.955, 1.176, 23.957], [1.418, 2.987, 15.681], [4.728, 8.982, 20.803], [5.5, 4.761, 17.988], [1.207, 2.325, 24.384], [4.702, 7.573, 24.379], [6.412, 10.14, 19.091], [8.264, 4.023, 20.724], [6.449, 6.426, 23.946], [4.684, 3.881, 20.792], [6.447, 5.172, 22.362], [6.534, 1.071, 20.339], [8.202, 9.014, 22.853], [-0.544, 1.174, 23.957], [7.566, 6.442, 19.959], [6.525, 0.959, 16.697], [9.866, 9.904, 20.15], [6.458, 2.647, 22.563], [8.197, 7.576, 24.378], [4.129, 2.61, 15.937], [-0.385, 4.944, 19.168], [1.2, 9.014, 22.854], [2.95, 7.896, 22.567], [5.776, 8.005, 17.988], [0.744, 7.419, 16.691], [1.201, 5.134, 24.328], [8.205, 2.326, 24.384], [8.825, 1.205, 20.159], [-0.55, 6.428, 23.951], [3.262, 4.893, 12.438], [-0.006, 1.786, 11.287], [1.979, 1.369, 17.289], [8.075, 1.56, 12.216], [-0.351, 7.703, 19.672], [3.252, 4.118, 14.588], [1.205, 4.689, 17.552], [4.181, 7.729, 16.253], [5.099, 9.889, 16.889], [1.823, 5.917, 14.238], [0.187, 9.964, 18.372], [2.906, 3.337, 18.347], [4.491, 1.248, 20.558], [4.269, 0.894, 17.879], [4.119, -0.045, 12.865], [1.945, 6.903, 12.155], [9.337, 2.5, 14.765], [8.391, 6.572, 16.766], [7.858, 1.006, 14.85], [5.813, 7.446, 14.069], [9.285, 6.741, 15.157], [0.178, 2.616, 18.12], [3.267, -0.191, 15.53]]}, "run_times": ["melt and quench of 2 cells with the learned potential PET-MAD, 64 runs (167 atoms): 3,577 to 6,317 s each on 4 vCPUs (AMD EPYC, Intel Xeon).", "r²SCAN relaxation in VASP, 128 runs (167 atoms): 1,064 to 16,756 s each on 16 vCPUs (AMD EPYC, Intel Xeon).", "HSE06 single point in VASP, 4 runs (167 atoms): 1,799 to 2,546 s each on 16 vCPUs (AMD EPYC)."]}